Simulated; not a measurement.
{"formula": "InAsO4", "space_group": "Pnma", "property": "relaxed structure and formation energy", "method": {"name": "r²SCAN", "program": "dft", "known_error": "On oxides and halides in our tests, it missed measured formation enthalpies by 0.07 eV per atom and volumes by 1% on average. Its competing phases and elements may have used any of our builds. Put on one zero, their energies agreed within 0.13 meV per atom in nine of ten, but about one magnetic run in fifty ended in another state."}, "notes": ["A learned potential took the relaxation's first steps, and DFT finished it. No distortion of lower symmetry was looked for, except any that an order of spins or orbitals brings, so the crystal may be unstable against one.", "The hull is built from a list of measured and predicted phases of these elements, in the same method. Most of those were relaxed by a learned potential and then loosely by DFT, which in a few left the potential's cell as it was.", "A label such as O1 counts that element's sites, in the structure's order.", "The gap in r²SCAN is typically 20 to 30% too narrow, by our tests."], "values": {"formation_energy_eV_per_atom": -1.592, "energy_above_hull_meV_per_atom": 7, "cohesive_energy_eV_per_atom": 4.36, "band_gap_eV": 2.86, "gap_is_direct": false, "least_direct_gap_eV": 3.03, "density_g_per_cm3": 5.25, "volume_Å3_per_atom": 13.39, "magnetic_order": "none", "dimensions_of_bonding": 3, "is_polar": false, "nearest_neighbours_Å": {"As–O": 1.67, "In–O": 2.07}, "neighbours": {"In": "6 O (2 at 2.07, 2 at 2.18 and 2 at 2.28 Å) [InO₆ octahedron, angles 75 to 105°]", "As": "4 O (2 at 1.67, 1 at 1.71 and 1 at 1.72 Å) [AsO₄ tetrahedron, angles 104 to 118°]", "O1": "1 As at 1.71 Å and 2 In at 2.28 Å", "O2": "1 As at 1.72 Å and 2 In at 2.18 Å", "O3": "1 As at 1.67 Å and 1 In at 2.07 Å (As–O–In 129°)"}, "shortest_distances_of_other_pairs_Å": {"In–In": 3.48}, "lowest_mixture_of_other_formulas": [{"formula": "InAs3O9", "space_group": "Cc", "share_of_atoms": 0.542, "formation_energy_eV_per_atom": -1.366, "structure_is_by_analogy": true}, {"formula": "In3AsO7", "space_group": "C222_1", "share_of_atoms": 0.458, "formation_energy_eV_per_atom": -1.689, "structure_is_from": "Alexandria"}], "energy_above_that_mixture_meV_per_atom": -78}, "measured": ["Measured on InAsO4 (phase not stated): formation enthalpy -233.8 kcal/mol (298 K)."], "structure": {"cell": {"a": 9.323, "b": 6.962, "c": 4.95}, "sites": [["In", "4a", 0, 0, 0], ["As", "4c", 0.1797, 0.25, 0.4796], ["O", "4c", 0.1193, 0.25, 0.8051], ["O", "4c", 0.3628, 0.25, 0.44], ["O", "8d", 0.1269, 0.0441, 0.3382]], "relaxed_in": "r²SCAN", "before_relaxation": {"source": "a guess, made by putting other elements into another crystal's structure, and relaxing or resizing it with learned potentials", "space_group": "Pnma", "cell": {"a": 9.253, "b": 6.986, "c": 4.974}, "sites": [["In", "4a", 0, 0, 0], ["As", "4c", 0.1789, 0.25, 0.4781], ["O", "4c", 0.1188, 0.25, 0.8025], ["O", "4c", 0.3635, 0.25, 0.4388], ["O", "8d", 0.1271, 0.0438, 0.3373]]}}, "notes_on_the_results": {"notes": ["Through its 6 O, In shares edges with 2 In, and corners with 6 As. Through its 4 O, As shares corners with 6 In.", "The formation energy is relative to tetragonal In, black As (not its usual form) and O₂ molecules.", "The crystal lies 7 meV per atom above another structure of this formula, one from our own calculations in space group Pbcn. That structure has a formation energy of −1.599 eV per atom and 11.0 Å³ per atom, and is listed with 24 atoms in its primitive cell. On its own mesh of k-points, that structure's gap is 2.4 eV in r²SCAN.", "The relaxed crystal is itself among the listed phases, one built by analogy with a form of InPO₄.", "No moments survive from a start with parallel spins.", "The band gap is indirect, from the zone-boundary point k = (0, 0.5, 0) to Γ. The least direct gap lies at Γ. Here k is in the reciprocal axes of the conventional cell."]}, "run_times": {"relaxation_and_ground_state": ["The learned potential PET-MAD, first guess at the structure, which DFT may not use (24 atoms): 13 s on 4 vCPUs (Intel Xeon).", "r²SCAN single point, 2 runs (24 atoms): 21 s (36 k-points, spin-polarised) and 26 s (120 k-points) on 4 vCPUs (AMD EPYC).", "r²SCAN relaxation (24 atoms, 36 k-points, 6 steps): 12 s on 16 vCPUs (AMD EPYC).", "r²SCAN single point with band energies, 2 runs (24 atoms, 36 k-points): 12 s (bands at 22 k-points) and 13 s (bands at 64 k-points) on 16 vCPUs (AMD EPYC).", "r²SCAN single point with band energies (24 atoms, 36 k-points, bands at 6 k-points): 16 s on 4 vCPUs (AMD EPYC).", "Together these used 15 vCPU-minutes."]}}